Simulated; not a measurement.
{"formula": "Zn2SnO4", "space_group": "P4_122", "property": "a dopant's or impurity's charge states, levels and formation energy", "of": {"defect": "La on Sn's site"}, "series": ["Guests on Sn's site in Zn2SnO4 (P4_122)", "La on Sn's site in different crystals"], "results": {"r²SCAN": {"method": {"name": "r²SCAN supercell at one k-point, searched from several starting structures in PBEsol, corrected for its size, and set against HSE06's band edges, with the energies of the states that are stable or nearly so from a larger supercell of 280 atoms", "program": "VASP 6.6.1 for the supercells and the alignment of the band edges, and our DFT code for the host's permittivities, gap in HSE06 and competing phases, with our own scripts for the search, the relaxations and the size correction", "known_error": "As it's run here, 23 levels of single acceptors were 0.20 eV from measured ones on average, or 48% of their mean depth, and mostly too deep. It gave no value for 1 more, which may be the harder ones. The tests of the method as it's run here weren't blind: the calculation, and our rules for which values count, were refined after results on those cases had been seen, though nothing was fitted to them. With earlier builds and no larger supercell, a blind test missed our pass mark on 15 acceptors, whose depths were 0.20 eV from measured ones on average (75% of the mean depth), and mostly too large. Localised holes have come out as much as 0.8 eV too deep, which for Zn in Ga₂O₃ was 108% of the measured depth. Formation energies were checked only for 8 interstitial 3d metals in Si, and were 0.43 eV (16%) from measured ones on average, and mostly too low.", "formation_energies": "They are VASP's, all raised by 0.14 eV, which is our DFT code's difference from it on single points at a charge of −1, each with its own elements. That is because VASP's PAW files here are lighter."}, "values": {"host_band_gap_in_HSE06_eV": 3.27, "stable_charges": [1, 0, -1], "transition_levels": [{"charges": "+1/0", "above_valence_band_eV": null, "below_conduction_band_eV": null}, {"charges": "0/-1", "rests_on": "the carrier's orbital in the distorted cell without it, which avoids self-interaction", "above_valence_band_eV": 0.98, "below_conduction_band_eV": 2.29, "kind": "hole localised at the defect"}], "formation_energy_with_fermi_level_at_valence_band_top_eV": {"+1": 3.82, "0": 4.11, "-1": 5.1}, "formation_energy_with_fermi_level_in_mid_gap_eV": 3.46, "growth_for_these_energies": {"favours_the_defect": "most", "chemical_potentials_from_elements_at_0_K_eV": {"La": -8.19, "Sn": -3.41}, "in_equilibrium_with": ["the phases into which the crystal would decompose, in its place", "O₂ gas at 1000 K and 1 bar", "solid SnO₂ from the Materials Project", "solid La₂Sn₂O₇ from the Materials Project"]}, "unpaired_electrons": {"+1": null, "0": 1, "-1": 0}, "capture_of_a_carrier": {"charge_before": 0, "captures": "electron", "zero_phonon_line_eV": 2.29, "relaxation_energy_eV": 0.74, "mean_phonon_energy_meV": 56, "huang_rhys_factor": 13.1, "classical_barrier_to_nonradiative_capture_eV": 0.81, "emission_peak_if_radiative_eV": 1.55, "emission_width_at_300_K_eV": 0.54}, "further_charges_may_be_stable": true}, "bader_charges": {"method": "Bader's partition of r²SCAN's density in our DFT code, on VASP's structures and spins, in units of e. They are usually much smaller than formal charges.", "by_the_cell's_charge": {"+1": {"guest": 2.06, "atom_that_it_replaces": 2.53, "nearest_neighbours": [{"element": "O", "count": 6, "mean_charge": -1.11, "in_the_perfect_crystal": -1.31}]}, "−1": {"guest": 2.07, "atom_that_it_replaces": 2.53, "nearest_neighbours": [{"element": "O", "count": 6, "mean_charge": -1.32, "in_the_perfect_crystal": -1.31}]}}}, "second_code": {"method": "Our DFT code repeated the stable states in r²SCAN as single points on VASP's structures and spins, with its own PAW files and its own energies of the elements. It then searched each for a lower electronic state, with the spin free and the atoms held. The structures, the band edges, any change in a larger supercell and any hydrogen-like estimate are taken from the first calculation, so those aren't checked. For a localised carrier only the closed shell at its structure was repeated, since its energy is taken from that.", "levels_above_valence_band": {"(0/−1)": {"VASP_eV": 0.98, "dft_eV": 0.99, "difference_as_percent_of_the_gap": 0.1}}, "formation_energy_from_the_elements_in_mid_gap": {"VASP_eV": -1.46, "dft_eV": -1.32, "difference_as_percent": 9.7}, "search_by_charge": {"+1": "It found no state more than 0.05 eV lower.", "−1": "It found no state more than 0.05 eV lower."}}}, "HSE06": {"method": {"name": "HSE06 supercell at one k-point, with the atoms relaxed from where r²SCAN left them after a search in PBEsol, and corrected for its size, with r²SCAN's changes of energy in a larger supercell of 280 atoms", "program": "Our DFT code, after the semilocal runs in VASP 6.6.1, with our own scripts for the search, the relaxations and the size correction", "known_error": "As it's run here, 22 levels of single acceptors were 0.12 eV from measured ones on average, or 29% of their mean depth. It gave no value for 2 more, which may be the harder ones. The tests of the method as it's run here weren't blind: the calculation, and our rules for which values count, were refined after results on those cases had been seen, though nothing was fitted to them. It usually binds a localised hole less deeply than the study in r²SCAN does."}, "values": {"host_band_gap_eV": 3.31, "stable_charges": [1, 0, -1], "transition_levels": [{"charges": "+1/0", "above_valence_band_eV": 0.74, "below_conduction_band_eV": 2.57}, {"charges": "0/-1", "above_valence_band_eV": 0.8, "below_conduction_band_eV": 2.51}], "capture_of_a_carrier": {"charge_before": 0, "captures": "electron", "zero_phonon_line_eV": 2.51, "relaxation_energy_eV": 1.1, "mean_phonon_energy_meV": 53, "huang_rhys_factor": 20.8, "classical_barrier_to_nonradiative_capture_eV": 0.45, "emission_peak_if_radiative_eV": 1.41, "emission_width_at_300_K_eV": 0.65}, "further_charges_may_be_stable": true}}, "DD-RSH-CAM": {"method": {"name": "DD-RSH-CAM supercell at one k-point, with the atoms relaxed from where r²SCAN left them after a search in PBEsol, and corrected for its size, with r²SCAN's changes of energy in a larger supercell of 280 atoms", "program": "Our DFT code, after the semilocal runs in VASP 6.6.1, with our own scripts for the search, the relaxations and the size correction", "known_error": "As it's run here, 20 levels of single acceptors were 0.53 eV from measured ones on average, or 122% of their mean depth, and mostly too deep. We count that as a miss. It gave no value for 4 more, which may be the harder ones. The tests of the method as it's run here weren't blind: the calculation, and our rules for which values count, were refined after results on those cases had been seen, though nothing was fitted to them. Localised holes have come out over 1 eV too deep, which for Li in MgO is over 150% of the measured depth."}, "values": {"host_band_gap_eV": 4.78, "stable_charges": [1, 0, -1], "transition_levels": [{"charges": "+1/0", "above_valence_band_eV": 1.8, "below_conduction_band_eV": 2.98}, {"charges": "0/-1", "above_valence_band_eV": 2.02, "below_conduction_band_eV": 2.76}], "capture_of_a_carrier": {"charge_before": 0, "captures": "electron", "zero_phonon_line_eV": 2.76, "relaxation_energy_eV": 1.2, "mean_phonon_energy_meV": 49, "huang_rhys_factor": 24.6, "classical_barrier_to_nonradiative_capture_eV": 0.5, "emission_peak_if_radiative_eV": 1.56, "emission_width_at_300_K_eV": 0.67}}}}, "agreement": "The functionals r²SCAN, HSE06 and DD-RSH-CAM agree that this defect can turn positive (a donor level) or negative (an acceptor level), and that it is stable at a charge of +1, 0 and −1. A level counts here however deep it is, and needn't dope the crystal. Further charges may be stable in r²SCAN and HSE06. Of the levels that can be compared, (0/−1) differs most: r²SCAN, HSE06 and DD-RSH-CAM put it 30%, 24% and 42% of the way up their gaps, and differ by 18% of the gap. Levels that aren't settled in r²SCAN are left out of this comparison, and may differ more. These results aren't independent: the hybrids start from r²SCAN's structures and spins, or from each other's, and try no other charge, and r²SCAN takes HSE06's band edges. At a charge of +1 their spins differ, with a net moment of 0 μB in r²SCAN, 0 μB in HSE06 and 2 μB in DD-RSH-CAM.", "formation_energy_from_the_elements_in_mid_gap": {"about": "The guest comes from its element at 0 K, and any atom that it replaces returns to its own, so no compound limits their chemical potentials. The Fermi level is in the middle of HSE06's gap, and each method has its own lowest charge there. The elements have r²SCAN's structures and magnetic orders in each method, but for weak moments and moves worth under 0.05 eV, and any change that r²SCAN found in a larger supercell is added in each. Unless it's noted otherwise, the r²SCAN and rev-vdW-DF2 values are VASP's, shifted by our DFT code's difference from it on single points in r²SCAN. The HSE06 value comes from the same code and supercells as its levels, with no dispersion forces. The rev-vdW-DF2 value comes from single points in VASP on r²SCAN's structures and spins, at each charge within 0.5 eV of the lowest in r²SCAN. HSE06's and rev-vdW-DF2's formation energies haven't been checked against measurements. HSE06's value rests on elemental La, and a hybrid is poorly suited to a metal with partly filled d bands.", "r²SCAN": {"program": "VASP, shifted towards our DFT code", "charge": -1, "energy_eV": -1.32}, "HSE06": {"program": "our DFT code", "charge": -1, "energy_eV": -1.32, "by_charge_with_fermi_level_at_valence_band_top_eV": {"+1": -1.21, "0": -0.47, "−1": 0.33}}, "rev-vdW-DF2": {"program": "VASP, shifted towards our DFT code", "charge": -1, "energy_eV": -1.23}, "agreement": {"on_the_sign": "they agree", "spread_eV": 0.09, "spread_as_percent_of_the_mean_size": 7}}, "explaining_quantities": {"about": "These are for the first supercell, and the charges that came out stable, except those whose energy is only an estimate. Each functional relaxes from the last one's structure, and stops once it's predicted to gain under 8 meV more (16 in r²SCAN, after its first step), so distances may be a few hundredths of an Å off its own minimum, or still the last one's. One k-point can split bonds that should be equal, by as much as 6% for a soft centre in a narrow gap, and so a splitting of that size doesn't show a real distortion. A guest's move off its site may be false too. Orbitals are Kohn–Sham ones at the supercell's one k-point, which misses the band edges, and count from that functional's own valence-band top with no correction for the cell's charge, so they aren't transition levels. The nearest atoms needn't all be bonded.", "host_band_edges_on_r²SCAN's_structure_with_the_mean_potentials_aligned": {"r²SCAN": {"valence_band_top_eV": 0.0, "conduction_band_bottom_eV": 2.01}, "HSE06": {"valence_band_top_eV": -0.96, "conduction_band_bottom_eV": 2.31}}, "host_static_permittivity_in_r²SCAN_principal_values": [10.9, 10.9, 10.9], "r²SCAN": {"moments_and_shares": "within VASP's atomic spheres", "nearest_atoms_of_the_replaced_atom_Å": {"O": [2.04, 2.04, 2.08, 2.08, 2.11, 2.11]}, "by_charge": {"+1": {"is_settled": false, "nearest_atoms_Å": {"O": [2.27, 2.29, 2.3, 2.32, 2.38, 2.41]}, "guest_off_its_site_Å": 0.43, "largest_move_of_a_host_atom_Å": 0.97, "the_cell's_moment_μB": 0, "highest_filled_orbital": {"eV": 0.03, "percent_on_the_guest": 1}, "lowest_empty_orbital": {"eV": 2.68, "percent_on_the_guest": 1}}, "0": {"nearest_atoms_Å": {"O": [2.24, 2.33, 2.33, 2.37, 2.44, 2.45]}, "guest_off_its_site_Å": 0.33, "largest_move_of_a_host_atom_Å": 0.55, "percent_of_the_trapped_carrier_on_the_guest": 5}, "-1": {"nearest_atoms_Å": {"O": [2.26, 2.26, 2.35, 2.35, 2.47, 2.47]}, "guest_off_its_site_Å": 0.28, "largest_move_of_a_host_atom_Å": 0.41, "the_cell's_moment_μB": 0, "highest_filled_orbital": {"eV": 0.25, "percent_on_the_guest": 4}, "lowest_empty_orbital": {"eV": 2.83, "percent_on_the_guest": 0}}}}, "HSE06": {"moments_and_shares": "Hirshfeld's and Voronoi's, in our DFT code", "nearest_atoms_of_the_replaced_atom_Å": {"O": [2.03, 2.03, 2.07, 2.07, 2.1, 2.1]}, "by_charge": {"+1": {"nearest_atoms_Å": {"O": [2.25, 2.29, 2.29, 2.31, 2.37, 2.4]}, "guest_off_its_site_Å": 0.41, "largest_move_of_a_host_atom_Å": 1.01, "the_cell's_moment_μB": 0, "highest_filled_orbital": {"eV": 0.12, "percent_on_the_guest": 1}, "lowest_empty_orbital": {"eV": 3.99, "percent_on_the_guest": 1}}, "0": {"nearest_atoms_Å": {"O": [2.23, 2.31, 2.35, 2.36, 2.43, 2.43]}, "guest_off_its_site_Å": 0.31, "largest_move_of_a_host_atom_Å": 0.58, "the_cell's_moment_μB": 1, "moment_on_the_guest_μB": 0.04, "highest_filled_orbital": {"eV": 0.16, "percent_on_the_guest": 2}, "lowest_empty_orbital": {"eV": 1.71, "percent_on_the_guest": 5}}, "-1": {"nearest_atoms_Å": {"O": [2.26, 2.26, 2.35, 2.35, 2.46, 2.46]}, "guest_off_its_site_Å": 0.27, "largest_move_of_a_host_atom_Å": 0.41, "the_cell's_moment_μB": 0, "highest_filled_orbital": {"eV": 0.33, "percent_on_the_guest": 4}, "lowest_empty_orbital": {"eV": 4.13, "percent_on_the_guest": 0}}}}, "DD-RSH-CAM": {"moments_and_shares": "Hirshfeld's and Voronoi's, in our DFT code", "nearest_atoms_of_the_replaced_atom_Å": {"O": [2.01, 2.02, 2.06, 2.06, 2.09, 2.09]}, "by_charge": {"+1": {"nearest_atoms_Å": {"O": [2.31, 2.31, 2.31, 2.31, 2.36, 2.36]}, "guest_off_its_site_Å": 0.16, "largest_move_of_a_host_atom_Å": 0.45, "the_cell's_moment_μB": 2, "moment_on_the_guest_μB": 0.1, "highest_filled_orbital": {"eV": -0.04, "percent_on_the_guest": 0}, "lowest_empty_orbital": {"eV": 3.77, "percent_on_the_guest": 8}}, "0": {"nearest_atoms_Å": {"O": [2.23, 2.32, 2.33, 2.35, 2.36, 2.43]}, "guest_off_its_site_Å": 0.21, "largest_move_of_a_host_atom_Å": 0.49, "the_cell's_moment_μB": 1, "moment_on_the_guest_μB": 0.05, "highest_filled_orbital": {"eV": 0.21, "percent_on_the_guest": 3}, "lowest_empty_orbital": {"eV": 3.91, "percent_on_the_guest": 8}}, "-1": {"nearest_atoms_Å": {"O": [2.25, 2.25, 2.34, 2.34, 2.45, 2.45]}, "guest_off_its_site_Å": 0.24, "largest_move_of_a_host_atom_Å": 0.4, "the_cell's_moment_μB": 0, "highest_filled_orbital": {"eV": 0.43, "percent_on_the_guest": 6}, "lowest_empty_orbital": {"eV": 5.63, "percent_on_the_guest": 0}}}}}, "structure": {"host": {"relaxed_in": "r²SCAN", "relaxed_by": "our DFT code", "cell": {"a": 6.133, "c": 8.615}, "sites": [["Zn", "4a", 0, 0.225, 0], ["Zn", "4c", 0.2538, 0.2538, 0.375], ["Sn", "4b", 0.5, 0.2339, 0], ["O", "8d", 0.0103, 0.2554, 0.7561], ["O", "8d", 0.2574, 0.4776, 0.9901]], "starting_structure": "a calculated one from the Alexandria database"}, "defect_in_r²SCAN": {"supercell_vectors_Å": [[6.133, 6.133, -8.615], [6.133, -6.133, -8.615], [-6.133, 6.133, -8.615]], "the_16_nearest_atoms_from_the_guest_by_charge_Å": {"+1, not settled": [["O", -1.67, 1.47, -0.43], ["O", 0.51, -0.15, 2.23], ["O", -0.47, -2.24, -0.26], ["O", 1.93, 1.29, 0.0], ["O", 1.03, -2.14, -0.16], ["O", -0.01, -0.11, -2.41], ["Zn", -3.05, -0.09, -0.39], ["Sn", 1.97, 1.36, 2.09], ["Sn", -1.46, 1.38, -2.5], ["Zn", -1.29, -1.7, -2.45], ["Zn", 1.83, -1.72, 2.06], ["O", -2.76, -0.15, 1.75], ["Zn", 3.35, -0.16, -0.13], ["Zn", -1.34, 2.95, 0.9], ["Zn", -1.27, -0.19, 3.15], ["O", 0.35, 2.76, 2.04]], "0": [["O", -1.84, -1.27, -0.07], ["O", -0.29, 0.46, -2.26], ["O", 1.84, -1.4, 0.31], ["O", 0.2, 0.41, 2.32], ["O", 1.6, 1.83, 0.18], ["O", -1.64, 1.82, -0.05], ["Zn", -1.89, -1.1, -2.16], ["Zn", 1.7, -1.06, 2.37], ["Zn", 3.1, 0.32, 0.14], ["Zn", -3.12, 0.29, 0.07], ["Sn", -1.7, 1.96, -2.09], ["Sn", 1.59, 1.96, 2.22], ["Zn", 1.54, -2.85, -1.04], ["Zn", -1.65, -2.76, 1.15], ["O", -0.15, -2.68, -2.12], ["O", 0.05, -2.69, 2.29]], "-1": [["O", 1.83, -1.32, 0.15], ["O", -1.83, -1.32, -0.15], ["O", 0.24, 0.42, 2.3], ["O", -0.24, 0.42, -2.3], ["O", 1.65, 1.83, 0.12], ["O", -1.65, 1.83, -0.12], ["Zn", 1.8, -1.14, 2.22], ["Zn", -1.8, -1.14, -2.23], ["Zn", 3.09, 0.25, 0.03], ["Zn", -3.09, 0.24, -0.03], ["Sn", 1.65, 1.92, 2.16], ["Sn", -1.65, 1.92, -2.16], ["Zn", 1.59, -2.79, -1.09], ["Zn", -1.59, -2.79, 1.09], ["O", -0.11, -2.72, -2.21], ["O", 0.11, -2.72, 2.21]]}}}, "notes": {"on all the methods": ["Charges from +1 to −1 were calculated, in a supercell of 112 atoms whose images lie 12.2 Å apart. There, at one mean-value k-point, away from Γ, VASP relaxed 36 defect structures with PBEsol, and then, with r²SCAN, the best at each charge that the defect held. A relaxation stops, often at its first step in the second functional, once it is predicted to gain under 4 meV more in the first or 8 meV in the second (16 after its first step), and that gain is counted. One that runs out of steps may have up to 50 meV left. The size correction (after Kumagai and Oba) uses a static permittivity of 10.9. Of the structures in PBEsol, 16 began from random distortions, at charges of +1 and −1. Where PBEsol left other forms near the best there, the lowest few were relaxed in r²SCAN too. That stage found no clearly lower state that is counted.", "Only the nearest neighbours are listed, so longer bonds may be left out.", "Every value leaves out spin–orbit coupling, which in r²SCAN hardly changes the host's gap.", "The host was relaxed with its symmetry kept. On a coarser k-mesh that both codes took, VASP's gap with the supercell's PAW files differs from our DFT code's in HSE06 by −0.052 eV (−1.6%), and in DD-RSH-CAM by −0.070 eV (−1.5%). The conduction-band bottom is set by our DFT code's gap, so depths below it from VASP's cells would change by as much against VASP's own.", "DD-RSH-CAM's share of exact exchange comes from the electronic permittivity in r²SCAN, and wasn't made self-consistent. Fitted to the screening in the random-phase approximation on r²SCAN's bands, its inverse range is 1.46 Å⁻¹.", "The search can still miss a lower structure. In 91 settled defects of a random sample, twelve further random starting structures at each charge that they held lowered the least energy at some Fermi level by over 0.1 eV in 11, in r²SCAN's first supercell. The median of those falls was 0.4 eV (17% of the gap), and the largest 1.9 eV. Counting unstable charges too, 27 of 424 states fell by over 0.1 eV. This record's values include no such further random structures.", "To scale any error here, 0.1 eV is 3.1% of this crystal's gap in HSE06. The tests and other runs of ours that the methods' notes cite mostly used earlier builds of the programs."], "on r²SCAN": ["Aligned by the mean electrostatic potential, HSE06's valence-band top lies 0.96 eV below r²SCAN's, and its conduction-band bottom 0.30 eV above r²SCAN's, whose gap is 2.01 eV with the supercell's settings. Unless it is said below, a deep level stays put while those edges move, so its depth changes by that edge's shift.", "With r²SCAN, VASP also relaxed the states that are stable or nearly so in a larger supercell, of 280 atoms whose images lie 16.2 Å apart, and corrected them likewise. That changed their energies by −0.10 eV at +1, +0.03 eV at 0 with the hole trapped, +0.02 eV at 0 with the hole trapped in another way and −0.07 eV at −1. The results include those changes, while the structures are the first cell's. Any other charge takes the change of the nearest one that was repeated without a trapped carrier. Counting from the valence-band top, the first cell alone gave (+1/0) unsettled at 0.16 eV; (0/−1) at 1.08 eV. A still larger cell might move (0/−1) by up to as much again, either way.", "The level (+1/0) isn't settled, since if the localised hole comes out too deep, it comes out too near the valence band. The crossing (+1/−1) doesn't depend on that, and lies 0.64 eV above the valence-band top. At the level (0/−1) the hole is localised on a pair of O that were 2.83 Å apart. Its energy is taken from the orbital that it empties, in the distorted cell with that orbital filled, since r²SCAN would spread it out, and moves with the valence-band top from r²SCAN to HSE06.", "At a charge of −1, it has 6 O at 2.26 to 2.47 Å, where Sn had 6 O at 2.03 to 2.11 Å, and lies 0.3 Å off the site. At a charge of +1, it has 6 O at 2.27 to 2.41 Å, where Sn had 6 O at 2.03 to 2.11 Å, and lies 0.4 Å off the site, and 2 O atoms have moved 0.8 to 1.0 Å off their sites, and two O have formed a bond of 1.51 Å. At a charge of 0 the defect has the localised hole. It is shared by two O, which close from 2.83 to 2.55 Å and hold 39% and 26% of its orbital.", "These energies put the crystal 7 meV per atom above its competing phases of other formulas, which is within the functional's error, so it is taken as level with them, which narrows the chemical potentials' range or fixes them.", "At a charge of 0 the defect can capture an electron from the conduction-band bottom, which frees 2.29 eV. The atoms then move, by 2.4 amu^½ Å in mass-weighted distance, and give 0.74 eV to phonons, so the emission peaks at 1.55 eV. That relaxation includes its change of −0.02 eV from the first supercell to the larger one in r²SCAN, since that cell changed the two charges' energies unequally. Of the first supercell's 0.76 eV, 0.28 eV is the correction for the cell's size, mostly for the ions' polarisation beyond it. The motion and its forces are only those within the cell. By the forces that set off that motion, the phonons' mean energy is 56 meV, and so the Huang–Rhys factor is 13. That makes the band 0.48 eV wide at half its height in the cold, and 0.54 eV at 300 K. The two states' parabolas cross 0.81 eV up, which is the classical barrier to capture without light. Any error in HSE06's gap passes into these energies. Stiff modes rule the phonons' mean energy, so the Huang–Rhys factor is a lower bound. In our tests of an earlier version of this method in GaN, emission peaks were 0.15 to 0.9 eV too low, or 4 to 26% of its gap.", "Where La has a partly filled d or f shell, its levels are less sure, since r²SCAN misplaces such a shell. At a charge of +1 a state with two unpaired electrons lay lowest in PBEsol, but had some of its charge in a band. So the one that was kept, with no unpaired electrons, may be an excited state, and that charge more stable than it seems.", "By this method a hole also traps itself in the perfect crystal, by 0.42 eV, so no more than the rest of its depth binds it to the defect.", "These numbers aren't settled, and are only for information. Counted from the valence-band top, the runs put the level (+1/0) at 0.29 eV.", "O₂ is taken as no richer than at 1000 K and 1 bar, and all else is at 0 K.", "HSE06 often makes so wide a gap too narrow, by a few tenths of an eV or, in the widest, by over 2 eV, so levels may lie further from one edge or both than is given, and one just inside the true gap may be missed. The edges' error also passes into the formation energies of charged states, and of those with a shallow or localised carrier.", "The search didn't go past a charge of +1, at which two O are bonded to each other. Such a state can often take a further hole, so a higher charge may be stable.", "The chemical potentials rest on energies at 0 K in r²SCAN, by our DFT code, of the elements, the host and any competing phases, each relaxed within its symmetry and searched for lower magnetic states in small cells. Those phases were picked from lists of known and predicted crystals by earlier calculations and learned potentials' estimates, so one may have been missed. Unmeasured cells that seem to be only the host with a little of the guest weren't counted.", "This La has no valence electron left to give once the defect's charge is −1, so at +1 the further holes are on the host's atoms."], "on HSE06": ["Our DFT code then relaxed the perfect cell and five of the defect's structures in HSE06, on the same lattice. The perfect cell's atoms moved by up to 0.02 Å, which gained 0.13 eV, and the defect's structures were given the same moves beforehand. The valence-band top and the gap of 3.31 eV are HSE06's by our DFT code for the crystal's own cell, whose atoms were relaxed likewise, but on a k-mesh and with its symmetry kept. That widened the gap by 0.04 eV.", "At each structure's end our DFT code searched for a lower electronic state, with the net spin free. The atoms were held in that search, so it can miss a state that is lower only once they have moved. For the states that count it found none more than 0.03 eV lower.", "With r²SCAN, VASP also relaxed the states that are stable or nearly so in a larger supercell, of 280 atoms whose images lie 16.2 Å apart, and corrected them likewise. That changed their energies by −0.10 eV at +1, +0.03 eV at 0 and −0.07 eV at −1. HSE06 wasn't run in that cell, and its energies at those charges are given the same changes. A still larger cell might move a level by up to as much again, either way. Any other charge takes the change of the nearest one that was repeated without a trapped carrier. Where its own hole is spread and not trapped, that state takes the change of the one without it.", "As the Fermi level rises through the gap, the defect's charge goes from +1 to 0, then −1. (+1/0) lies 0.74 eV above the valence-band top and 2.57 eV below the conduction-band bottom. (0/−1) lies 0.80 eV above the valence-band top and 2.51 eV below the conduction-band bottom.", "Counting from the valence-band top, the study from r²SCAN's energies, in HSE06's gap of 3.27 eV on r²SCAN's structure, has (+1/0) unsettled at 0.29 eV; (0/−1) at 0.98 eV. That study's energy at a charge of 0 isn't plain r²SCAN's, whose self-interaction tends to spread a carrier. The trapped hole's energy is taken from its orbital, as calculated in the same structure without that carrier.", "At a charge of −1, it has 6 O at 2.26 to 2.46 Å, where Sn had 6 O at 2.02 to 2.10 Å, and lies 0.3 Å off the site. At a charge of 0, with one unpaired electron and 84% of the atoms' spin on two O, it has 6 O at 2.23 to 2.43 Å, where Sn had 6 O at 2.02 to 2.10 Å, and lies 0.3 Å off the site. At a charge of +1, it has 6 O at 2.25 to 2.40 Å, where Sn had 6 O at 2.02 to 2.10 Å, and lies 0.4 Å off the site, and 2 O atoms have moved 0.9 to 1.0 Å off their sites, and two O have formed a bond of 1.47 Å.", "The defect's own relaxation in HSE06 gained 0.04 eV at +1, 0.06 eV at 0 and 0.01 eV at −1. With self-interaction taken out, the study in r²SCAN traps a hole 0.98 eV from the valence-band top, at a charge of 0. Methods can differ by half an eV or more on such a carrier, even on one structure.", "At a charge of 0 the defect can capture an electron from the conduction-band bottom, which frees 2.51 eV. The atoms then move, by 3.1 amu^½ Å in mass-weighted distance, and give 1.10 eV to phonons, so the emission peaks at 1.41 eV. Of that relaxation, 0.27 eV is the correction for the cell's size, mostly for the ions' polarisation beyond it. The motion and its forces are only those within the cell. By the forces that set off that motion, the phonons' mean energy is 53 meV, and so the Huang–Rhys factor is 21. That makes the band 0.57 eV wide at half its height in the cold, and 0.65 eV at 300 K. The two states' parabolas cross 0.45 eV up, which is the classical barrier to capture without light. Any error in HSE06's gap passes into these energies. Stiff modes rule the phonons' mean energy, so the Huang–Rhys factor is a lower bound. This hybrid's light, as it's calculated here, wasn't checked against measurement.", "Where La has a partly filled d or f shell, its levels are less sure, since its starting structures and spins come from semilocal functionals, and a hybrid too can misplace such a shell.", "The charge 0 is stable by only 0.03 eV, which is within this method's error, so it may not be stable at all. In the study in r²SCAN, the last hole at a charge of +1 is bound hardly more deeply, if at all, than one that traps itself in the perfect crystal, which gains 0.42 eV with its self-interaction avoided. So it may belong or pass to the host, and that charge may not be stable. HSE06 often makes so wide a gap too narrow, by a few tenths of an eV or, in the widest, by over 2 eV, so levels may lie further from one edge or both than is given, and one just inside the true gap may be missed.", "The search didn't go past a charge of +1, at which two O are bonded to each other. Such a state can often take a further hole, so a higher charge may be stable.", "The search can miss holes that are trapped on separate anions, and the hybrid was given a further start for them only where its notes say so, on one choice of atoms. So a state with several holes may lie lower than any here, by some tenths of an eV or more, which would move or add levels on the valence band's side.", "This La has no valence electron left to give once the defect's charge is −1, so at +1 the further holes are on the host's atoms."], "on DD-RSH-CAM": ["Our DFT code then relaxed the perfect cell and five of the defect's structures in DD-RSH-CAM, on the same lattice. The perfect cell's atoms moved by up to 0.04 Å, which gained 0.55 eV, and the defect's structures were given the same moves beforehand. The valence-band top and the gap of 4.78 eV are DD-RSH-CAM's by our DFT code for the crystal's own cell, whose atoms were relaxed likewise, but on a k-mesh and with its symmetry kept. That widened the gap by 0.08 eV. DD-RSH-CAM's share of exact exchange falls from 100% at short range to 24% at long range, which is the inverse of the crystal's electronic permittivity, and is half way between at 0.3 Å.", "At each structure's end our DFT code searched for a lower electronic state, with the net spin free. The atoms were held in that search, so it can miss a state that is lower only once they have moved. For the states that count it found none more than 0.03 eV lower.", "With r²SCAN, VASP also relaxed the states that are stable or nearly so in a larger supercell, of 280 atoms whose images lie 16.2 Å apart, and corrected them likewise. That changed their energies by −0.10 eV at +1, +0.03 eV at 0 and −0.07 eV at −1. DD-RSH-CAM wasn't run in that cell, and its energies at those charges are given the same changes. A still larger cell might move a level by up to as much again, either way. Any other charge takes the change of the nearest one that was repeated without a trapped carrier. Where its own hole is spread and not trapped, that state takes the change of the one without it.", "As the Fermi level rises through the gap, the defect's charge goes from +1 to 0, then −1. (+1/0) lies 1.80 eV above the valence-band top and 2.98 eV below the conduction-band bottom. (0/−1) lies 2.02 eV above the valence-band top and 2.76 eV below the conduction-band bottom.", "Counting from the valence-band top, the study from r²SCAN's energies, in HSE06's gap of 3.3 eV, has (+1/0) unsettled at 0.29 eV; (0/−1) at 0.98 eV. That puts (0/−1) 2.29 eV below HSE06's conduction-band bottom. That study's energy at a charge of 0 isn't plain r²SCAN's, whose self-interaction tends to spread a carrier. The trapped hole's energy is taken from its orbital, as calculated in the same structure without that carrier.", "At a charge of −1, it has 6 O at 2.25 to 2.45 Å, where Sn had 6 O at 2.01 to 2.09 Å. At a charge of 0, with one unpaired electron and 84% of the atoms' spin on one O, it has 6 O at 2.23 to 2.43 Å, where Sn had 6 O at 2.01 to 2.09 Å. At a charge of +1, with two unpaired electrons and 84% of the atoms' spin on two O, it has 6 O at 2.31 to 2.36 Å, where Sn had 6 O at 2.01 to 2.09 Å.", "The defect's own relaxation in DD-RSH-CAM gained 1.26 eV at +1, 0.61 eV at 0 and 0.03 eV at −1. With self-interaction taken out, the study in r²SCAN traps a hole 0.98 eV from the valence-band top, at a charge of 0. Methods can differ by half an eV or more on such a carrier, even on one structure.", "At a charge of 0 the defect can capture an electron from the conduction-band bottom, which frees 2.76 eV. The atoms then move, by 3.1 amu^½ Å in mass-weighted distance, and give 1.20 eV to phonons, so the emission peaks at 1.56 eV. Of that relaxation, 0.28 eV is the correction for the cell's size, mostly for the ions' polarisation beyond it. The motion and its forces are only those within the cell. By the forces that set off that motion, the phonons' mean energy is 49 meV, and so the Huang–Rhys factor is 25. That makes the band 0.57 eV wide at half its height in the cold, and 0.67 eV at 300 K. The two states' parabolas cross 0.50 eV up, which is the classical barrier to capture without light. Any error in DD-RSH-CAM's gap passes into these energies. Stiff modes rule the phonons' mean energy, so the Huang–Rhys factor is a lower bound. This hybrid's light, as it's calculated here, wasn't checked against measurement.", "Where La has a partly filled d or f shell, its levels are less sure, since its starting structures and spins come from semilocal functionals, and a hybrid too can misplace such a shell.", "The charge 0 is stable by only 0.11 eV, which is within this method's error, so it may not be stable at all. In the study in r²SCAN, the last hole at a charge of +1 is bound hardly more deeply, if at all, than one that traps itself in the perfect crystal, which gains 0.42 eV with its self-interaction avoided. So it may belong or pass to the host, and that charge may not be stable. In our tests on oxides of Zn, Cd or main-group metals, DD-RSH-CAM's gap was usually wider than the measured one, in nine of them by 0.7 eV on average. So this gap may be too wide, and levels may lie nearer one edge or both than is given.", "The search can miss holes that are trapped on separate anions, and the hybrid was given a further start for them only where its notes say so, on one choice of atoms. So a state with several holes may lie lower than any here, by some tenths of an eV or more, which would move or add levels on the valence band's side."]}, "run_times": ["HSE06 single point, with a search for lower states, in our DFT code (112 atoms): 18 s on one H100.", "HSE06 relaxation, with a search for lower states, in our DFT code (112 atoms): 21 s on one H200.", "HSE06 band edges of the host in our DFT code (28 atoms): 30 s on 16 vCPUs (AMD EPYC).", "HSE06 relaxation of the host's own cell in our DFT code (28 atoms): 87 s on 8 vCPUs (AMD EPYC).", "HSE06 band edges of the host in our DFT code (28 atoms): 61 s on 8 vCPUs (AMD EPYC).", "HSE06 relaxation, with a search for lower states, in our DFT code, 5 runs (112 atoms): 1,046 to 7,333 s each on 16 vCPUs (Intel Xeon).", "DD-RSH-CAM single point, with a search for lower states, in our DFT code, 2 runs (112 atoms): 419 to 555 s each on 16 vCPUs (AMD EPYC, Intel Xeon).", "DD-RSH-CAM relaxation, with a search for lower states, in our DFT code, 6 runs (112 atoms): 544 to 9,493 s each on 16 vCPUs (AMD EPYC, Intel Xeon).", "DD-RSH-CAM band edges of the host in our DFT code (28 atoms): 41 s on 16 vCPUs (AMD EPYC).", "DD-RSH-CAM relaxation of the host's own cell in our DFT code (28 atoms): 169 s on 8 vCPUs (Intel Xeon).", "DD-RSH-CAM band edges of the host in our DFT code (28 atoms): 123 s on 8 vCPUs (AMD EPYC).", "HSE06 single point, with a search for lower states, in our DFT code (112 atoms): 543 s on 16 vCPUs (Intel Xeon).", "HSE06 single point of a reference in our DFT code, 2 runs (2 to 4 atoms): 22 to 67 s each on 8 vCPUs (AMD EPYC).", "r²SCAN single point, with a search for lower states, in our DFT code, 4 runs (112 atoms): 63 to 165 s each on 16 vCPUs (AMD EPYC, Intel Xeon).", "r²SCAN single point of a reference in our DFT code, 2 runs (2 to 4 atoms): 3 to 5 s each on 8 vCPUs (AMD EPYC)."]}